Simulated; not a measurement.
{"formula": "KFe2Se3", "space_group": "Cmcm", "property": "effective masses", "method": {"name": "r²SCAN without spin–orbit coupling or phonons, as the bare bands' conductivity masses, averaged over each edge's carriers at 300 K", "program": "The DFT code and BoltzTraP2 26.3.1", "known_error": "We have no test on magnets or on bands as narrow as its electrons', whose masses depend strongly on the functional, and whose real carriers often hop as small polarons."}, "notes": ["A carrier's mass is the harmonic mean over directions.", "The distance to the next band is the least at one k-point, among the states within 0.1 eV of the edge.", "The masses are averaged over magnetic domains.", "Spin–orbit coupling splits a degenerate valence top, and can make the holes' density-of-states mass lighter.", "The moments are held in their order, which a real crystal may have lost at 300 K. Another order, even of nearly the same energy, can halve or double a heavy mass.", "The remaining notes are on the crystal's structure and ground state.", "r²SCAN can choose the wrong magnetic order, or give one to a crystal that really has none."], "caution": "The crystal's structure or ground state is in some doubt; see the notes after the results.", "values": {"electron_mass_mₑ": 4.8, "electron_masses_by_direction_mₑ": {"along c": 3.9, "along b": 5.3, "along a": 5.6}, "electron_density_of_states_mass_mₑ": 6.5, "effective_density_of_conduction_states_at_300_K_per_cm3": 4.1e+20, "distance_to_the_next_conduction_band_of_its_spin_eV": 0.0, "hole_mass_mₑ": 1.4, "hole_masses_by_direction_mₑ": {"along c": 0.9, "along a": 1.6, "along b": 2.5}, "hole_density_of_states_mass_mₑ": 2.1, "effective_density_of_valence_states_at_300_K_per_cm3": 7.6e+19, "distance_to_the_next_valence_band_of_its_spin_eV": 0.0}, "structure": {"cell": {"a": 9.346, "b": 11.753, "c": 5.694}, "sites": [["K", "4c", 0, 0.1664, 0.25], ["Fe", "8e", 0.355, 0, 0], ["Se", "4c", 0, 0.6227, 0.25], ["Se", "8g", 0.2185, 0.8849, 0.25]], "relaxed_in": "r²SCAN", "starting_structure": "a calculated one from the Materials Project"}, "ground_state": {"method": "r²SCAN", "program": "dft", "energy_above_hull_meV_per_atom": 0, "magnetic_order": "antiferromagnetic"}, "notes_on_the_results": {"notes": ["Two bands of one spin meet at the valence top.", "The magnetic cell is twice as large as the crystal's primitive cell. That folds the bands, so the next band can be the same one, brought from another wavevector.", "The remaining notes are on the crystal's structure and ground state.", "Without a U, the gap in r²SCAN of a compound with moments on an open d shell can be several times too narrow."]}, "run_times": {"this_property": ["r²SCAN single point with band energies, 8 runs (24 atoms, 60 k-points, spin-polarised): from 23 s (bands at 1 k-point) to 2.8 min (bands at 264 k-points) on 16 vCPUs (AMD EPYC), summing to 14 min.", "BoltzTraP2, band interpolation and Boltzmann transport (24 atoms, 36 bands, 489 irreducible k-points): 12 s on 4 vCPUs (AMD EPYC).", "Together these used 3.7 vCPU-hours."]}}